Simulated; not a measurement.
{"formula": "AgBiIn4S8", "space_group": "R3m", "property": "dielectric response", "method": {"name": "r²SCAN perturbation theory, at 0 K", "program": "dft", "known_error": "In our tests of r²SCAN on salts of Pb or Bi, without spin–orbit coupling, the static permittivity was typically 17% from the measured one and up to 68% (12 crystals), and no electronic permittivity under 10 was compared with a measurement."}, "notes": ["r²SCAN can greatly overstate the polar distortion of a salt of Pb or Bi, and the frequencies and the static permittivity may then be well off.", "The indices and the reflectance, at normal incidence, hold well below the gap and above the vibrations, and the polarisability is by Clausius and Mossotti's relation. A single permittivity is a mean over directions, and the single index and the reflectance follow from the mean electronic permittivity. The principal indices are listed lowest first, and the birefringence is their spread.", "Tensors have x along a and y in the plane of a and b, and a Born tensor is that of the atom at its site's listed position, with a row for each direction of the field. An element's sites are numbered in the structure's order.", "The listed frequencies are harmonic, at Γ and transverse, with each degenerate set given once. Stability away from Γ wasn't calculated.", "The static permittivity is for a cell that keeps its shape, so it leaves out any part from a piezoelectric strain.", "The remaining notes are on the crystal's structure and ground state.", "r²SCAN puts Cu's and Ag's filled d levels too high, so such a compound's gap is typically 0.6 to 1.1 eV too narrow, and can close."], "caution": "Some of these results are doubtful; see the notes after them.", "values": {"static_permittivity": 15.7, "electronic_permittivity": 7.64, "ionic_permittivity": 8.08, "refractive_index": 2.76, "principal_refractive_indices": [2.73, 2.73, 2.831], "birefringence": 0.102, "reflectance_below_the_gap": 0.22, "electronic_polarisability_Å3_per_formula_unit": 55.2, "static_permittivity_tensor": [[14.1, 0, 0], [0, 14.1, 0], [0, 0, 18.9]], "electronic_permittivity_tensor": [[7.45, 0, 0], [0, 7.45, 0], [0, 0, 8.02]], "born_charges_e": [{"site": "Ag", "mean": 1.06, "tensor": [[1.09, 0, 0], [0, 1.09, 0], [0, 0, 1.01]]}, {"site": "Bi", "mean": 4.26, "tensor": [[3.65, 0, 0], [0, 3.65, 0], [0, 0, 5.47]]}, {"site": "In1", "mean": 3.48, "tensor": [[3.61, 0, 0], [0, 3.61, 0], [0, 0, 3.23]]}, {"site": "In2", "mean": 3.52, "tensor": [[3.87, -0.6, -0.45], [-0.6, 3.17, 0.26], [-0.48, 0.28, 3.53]]}, {"site": "S1", "mean": -2.14, "tensor": [[-2.12, 0, 0], [0, -2.12, 0], [0, 0, -2.16]]}, {"site": "S2", "mean": -2.57, "tensor": [[-2.05, 0, 0], [0, -2.05, 0], [0, 0, -3.6]]}, {"site": "S3", "mean": -2.69, "tensor": [[-3.16, 0.59, 0.28], [0.59, -2.47, -0.16], [0.08, -0.05, -2.43]]}, {"site": "S4", "mean": -2.2, "tensor": [[-2.21, 0.19, -0.53], [0.19, -1.99, 0.31], [-0.56, 0.32, -2.41]]}], "infrared_active_frequencies_cm-1": [40, 60, 64, 74, 83, 88, 146, 148, 163, 168, 171, 189, 200, 209, 218, 247, 263, 264, 286, 302, 302, 326, 342], "permittivity_that_each_adds": [0.04, 0.03, 0.01, 0.01, 0.15, 0.18, 0.0, 0.1, 2.82, 0.11, 0.1, 0.02, 3.22, 0.18, 0.04, 0.02, 0.02, 0.35, 0.61, 0.04, 0.02, 0.0, 0.01], "other_optical_frequencies_cm-1": [45, 168, 224], "highest_polar_longitudinal_frequency_cm-1": 342}, "structure": {"cell": {"a": 7.782, "c": 19.203}, "sites": [["Ag", "3a", 0, 0, 0], ["Bi", "3a", 0, 0, 0.3663], ["In", "3a", 0, 0, 0.7494], ["In", "9b", 0.1595, 0.8405, 0.2069], ["S", "3a", 0, 0, 0.1308], ["S", "3a", 0, 0, 0.6152], ["S", "9b", 0.1611, 0.8389, 0.4648], ["S", "9b", 0.1732, 0.8268, 0.9487]], "relaxed_in": "r²SCAN", "starting_structure": "a calculated one from the Alexandria database"}, "ground_state": {"method": "r²SCAN", "program": "dft", "energy_above_hull_meV_per_atom": 22, "magnetic_order": "none"}, "notes_on_the_results": {"notes": ["The k-mesh may be coarse for the vibrations. It wasn't refined further, since a small error in their forces would change the static permittivity by under 4%.", "The least direct gap is only 0.65 eV in r²SCAN, whose gaps are usually too narrow, and spin–orbit coupling is left out, so the electronic permittivity and the figures that follow from it may be far off.", "Of the 8.08 that the ions add to the mean permittivity, 3.22 comes from the vibration at 200 cm⁻¹ (kinetic energy 77% S and 21% In) and 2.82 from that at 163 cm⁻¹ (69% S and 21% In). The lowest vibration that adds 0.1 or more is at 83 cm⁻¹ (48% In, 36% Ag and 11% S), and adds 0.15. The polar vibrations' mean frequency, weighted by what each adds and taken over inverse squares, is 174 cm⁻¹. That leaves out those under 83 cm⁻¹, which together add only 0.09.", "The lowest optical vibration's kinetic energy is 48% In, 39% Bi and 12% S, and the highest one's 98% S."]}, "run_times": {"this_property": ["r²SCAN DFPT Γ-point phonons, permittivity and Born charges with their ground state (14 atoms, 5×5×5 k-mesh, 7×7×7 k-mesh for the density and further k-points of its own for the field's response): 4.2 min on 16 vCPUs (Intel Xeon)."]}}